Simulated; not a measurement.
{"formula": "Ba3Ta2O8", "space_group": "R-3m", "property": "refractive index and optical absorption", "method": {"name": "r²SCAN by independent particles, moved to HSE06's gap, without excitons, local fields, phonons or spin–orbit coupling", "program": "dft", "known_error": "In our tests on 54 crystals with direct gaps over 1.2 eV, it missed the refractive index measured below the gap by 3% on average, while Abbe numbers were about a quarter too high, and absorption near the edge was often only half the measured."}, "notes": ["The onsets share the error of HSE06's gap. In our tests on 35 oxides of early transition metals to which it gave over 4 eV, HSE06's gap was always wider than the measured one, mostly an edge of absorption, by 1.0 eV on average.", "The remaining notes are on the crystal's structure and ground state.", "In a wide-gap oxide of Ti, V, Nb, Ta, Mo or W, the gap in r²SCAN is typically 0 to 15% below the measured edge of absorption, by our tests."], "structure": {"cell": {"a": 6.073, "c": 21.344}, "sites": [["Ba", "3a", 0, 0, 0], ["Ba", "6c", 0, 0, 0.199], ["Ta", "6c", 0, 0, 0.4055], ["O", "6c", 0, 0, 0.3193], ["O", "18h", 0.1662, 0.8338, 0.5656]], "relaxed_in": "r²SCAN", "starting_structure": "a calculated one, made by putting other elements into a structure from the Materials Project or the Crystallography Open Database and relaxing it with the learned potential PET-OMat"}, "values": {"refractive_index_at_long_wavelengths": 1.88, "electronic_permittivity": 3.53, "refractive_index_at_589_nm": 1.91, "refractive_index_at_589_nm_by_polarisation": {"across c": 1.9, "along c": 1.92}, "birefringence_at_long_wavelengths": 0.02, "birefringence_at_589_nm": 0.021, "abbe_number": 44, "onset_of_direct_absorption_at_1_per_μm_eV": 6.34, "onset_above_band_gap_eV": 0.27, "onset_of_direct_absorption_at_10_per_μm_eV": 6.81, "direct_absorption_at_589_nm_per_μm": 0, "efficiency_of_an_ideal_solar_cell_0.5_μm_thick_by_direct_absorption_percent": 0.0}, "ground_state": {"method": "r²SCAN", "program": "dft", "energy_above_hull_meV_per_atom": 51, "magnetic_order": "none"}, "notes_on_the_results": {"notes": ["Every transition is moved up by 0.83 eV, which makes the least direct gap 6.11 eV, as in HSE06. The band gap in HSE06 is 6.06 eV, and without phonons nothing is absorbed between the two.", "The transition across r²SCAN's least direct gap, at Γ, is forbidden or nearly so: its Kane energy 2|p|²/m is under 0.01 eV. The first transition at that point whose mean Kane energy is 1 eV or more lies 0.18 eV higher.", "Some polarisation reaches 1 per μm at 6.31 eV, and at 6.47 eV all of them do, a spread of 0.16 eV. By axis, it is first reached at 6.31 eV across c and 6.47 eV along c.", "Up to 13 eV, the mean ε₂, smoothed, has peaks of 6.0 at 7.8 eV and 6.5 at 9.7 eV."]}, "run_times": {"this_property": ["HSE06 single point with band energies (13 atoms, 25 k-points, bands at 2 k-points): 11 s on 16 vCPUs (AMD EPYC).", "r²SCAN single point with independent-particle optics, 2 runs (13 atoms, 108 k-points): 9 s (1 k-point for the optics, 53 empty bands) and 4.0 min (71 empty bands) on 4 vCPUs (AMD EPYC).", "Together these used 20 vCPU-minutes."]}}